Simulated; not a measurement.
{"formula": "Ca2NpO5", "space_group": "C2/c", "property": "electric field gradients and quadrupole couplings", "method": {"name": "r²SCAN+U (U = 1 eV on Np)", "program": "dft", "known_error": "In our tests on 74 crystals, none a known magnet or with a U, 83 quadrupole couplings lay typically 10% from the measured ones, but small ones can be far off, and in four salts with nearly degenerate d orbitals Fe's Mössbauer splittings were mostly 1.6 to 3 times too large."}, "notes": ["The gradients are for atoms at rest. Vzz is the tensor's principal value of largest size. A coupling is the size of eQVzz/h, for the isotope's tabulated quadrupole moment Q (Stone, IAEA, INDC(NDS)-0833, 2021). A site's number counts its element's sites in the structure's order.", "Spin–orbit coupling is left out, which can move the gradients at and beside Np. In our tests it moved some heavy elements' by next to nothing, and Bi's in Bi₂Se₃ by over half.", "The gradients are those of the magnetic state, whose order, uneven filling of the orbitals or slight distortion can give a site a gradient or an asymmetry that the structure's symmetry forbids. Where it makes a site's atoms differ, the largest is given. An NQR line leaves out the hyperfine field of that order, which would split it.", "The remaining notes are on the crystal's structure and ground state.", "The ground state's moments on neptunium are the spins alone, without the orbital moments that spin–orbit coupling brings. The real moments on neptunium, and their order, may be quite different, or they may vanish.", "With spin–orbit coupling a gap in r²SCAN+U is usually too narrow, so it needn't be nearer the real one than the gap without.", "r²SCAN+U can choose the wrong magnetic order, or give one to a crystal that really has none."], "caution": "Some of these results are doubtful; see the notes after them.", "values": {"sites": {"Ca": {"Vzz_1e21_V_per_m2": 2.08, "asymmetry": 0.34, "isotope": "43Ca", "quadrupole_coupling_size_MHz": 2.05, "highest_NQR_line_MHz": 0.434}, "Np": {"Vzz_1e21_V_per_m2": null}, "O1": {"Vzz_1e21_V_per_m2": -2.28, "asymmetry": 0.86, "Vzz_axis": "at 85° to its shortest bond (to Np)", "isotope": "17O", "quadrupole_coupling_size_MHz": 1.41, "highest_NQR_line_MHz": 0.382}, "O2": {"Vzz_1e21_V_per_m2": 2.81, "asymmetry": 0.51, "Vzz_axis": "towards a neighbouring Np", "isotope": "17O", "quadrupole_coupling_size_MHz": 1.74, "highest_NQR_line_MHz": 0.499}, "O3": {"Vzz_1e21_V_per_m2": 3.08, "asymmetry": 0.62, "Vzz_axis": "towards a neighbouring Np", "isotope": "17O", "quadrupole_coupling_size_MHz": 1.9, "highest_NQR_line_MHz": 0.537}}}, "structure": {"cell": {"a": 11.899, "b": 5.605, "c": 7.928, "beta": 114.48}, "sites": [["Ca", "8f", 0.1375, 0.4997, 0.2563], ["Np", "4a", 0, 0, 0], ["O", "4e", 0, 0.1846, 0.25], ["O", "8f", 0.072, 0.3089, 0.9604], ["O", "8f", 0.1668, 0.1393, 0.6438]], "relaxed_in": "r²SCAN+U (U = 1 eV on Np)", "starting_structure": "a calculated one from the Alexandria database"}, "ground_state": {"method": "r²SCAN+U", "program": "dft", "energy_above_hull_meV_per_atom": 12, "magnetic_order": "antiferromagnetic", "kind_of_order_is_decided_in_this_method": false}, "notes_on_the_results": {"notes": ["In 10²¹ V/m², Vzz comes out as −29.3 (asymmetry 0.54) at Np. That isn't given as a value, since the f shell may be partly filled, and this calculation can't be relied on for which of its orbitals are filled.", "By Löwdin's projections, O1's p orbital along the axis of Vzz holds 1.68 electrons, and the two across it 1.59 each on average; O2's p orbital along the axis of Vzz holds 1.53 electrons, and the two across it 1.65 each on average; O3's p orbital along the axis of Vzz holds 1.52 electrons, and the two across it 1.64 each on average. These counts move charge from anions to cations, so they compare only between sites with like neighbours, and to about 0.03 electron. In our tests an imbalance of under 0.2 electron followed the gradient poorly.", "Where the asymmetry is near 1, Vzz's sign and axis say little.", "The remaining notes are on the crystal's structure and ground state.", "Another structure of this formula, one built by analogy in space group P2_1/c, lies 12 meV per atom below the crystal.", "The magnetic order is undecided, since the lowest states are too close to rank with confidence.", "The gap depends on the order: in r²SCAN+U and on the same k-points, another state, with a net moment of 1.0 μB per formula unit, has a gap that is 0.17 eV narrower.", "The electrons with a U may settle in several states, and this is the lowest that a search found in this cell."]}, "run_times": {"this_property": ["r²SCAN+U single point with electric field gradients (16 atoms, 200 k-points, spin-polarised): 60 s on 16 vCPUs (AMD EPYC).", "r²SCAN+U single point (16 atoms, 200 k-points, spin-polarised): 70 s on 16 vCPUs (Intel Xeon).", "Together these used 35 vCPU-minutes."]}}